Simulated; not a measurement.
{"formula": "NaAuF4", "space_group": "I4/mcm", "property": "Mössbauer parameters", "of": {"nucleus": "197Au"}, "method": {"name": "r²SCAN", "program": "dft", "known_error": "Those of linear gold(I) were 11 to 38% too small, and those of square-planar gold(III) up to 1.9 mm/s off, most of all where the measured one is near zero."}, "notes": ["Spin–orbit coupling is left out, which can move the gradients at and beside Au. In our tests it moved some heavy elements' by next to nothing, and Bi's in Bi₂Se₃ by over half.", "The remaining notes are on the crystal's structure and ground state.", "In our tests on compounds of Rh, Ir, Pd, Pt or Au with oxygen or a halogen, the gap in r²SCAN was typically 30 to 50% narrower than HSE06's, which may itself be too wide."], "caution": "The crystal's structure or ground state is in some doubt; see the notes after the results.", "values": {"sites": {"Au": {"isomer_shift_mm_per_s": null, "quadrupole_splitting_mm_per_s": -2.5, "Vzz_1e21_V_per_m2": -23.6, "asymmetry": 0.03, "Vzz_axis": "at right angles to c"}}}, "structure": {"cell": {"a": 5.614, "c": 10.438}, "sites": [["Na", "4a", 0, 0, 0.25], ["Au", "4d", 0, 0.5, 0], ["F", "16l", 0.1736, 0.6736, 0.1305]], "relaxed_in": "r²SCAN", "starting_structure": "a measured one from the Crystallography Open Database"}, "ground_state": {"method": "r²SCAN", "program": "dft", "energy_above_hull_meV_per_atom": 0, "magnetic_order": "none"}, "notes_on_the_results": {"notes": ["The parameters are for atoms at rest. Velocities are for the γ ray of 77.3 keV. The splitting has the sign of eQVzz, for the ground level's tabulated quadrupole moment Q of +547 mb (Stone, IAEA, INDC(NDS)-0833, 2021).", "At Au the isomer shift comes out as −0.76 mm/s.", "By Löwdin's projections in the DFT code, Au's d orbitals hold 8.82 electrons, and dxy + dx²−y² − (dxz + dyz)/2 − dz² is −0.92, with z along the axis of Vzz. These counts move charge from anions to cations, so they compare only between sites with like neighbours, and to about 0.03 electron. A positive imbalance makes Vzz more positive, but uneven p orbitals, which aren't counted, often outweigh it.", "The isomer shift is against a source in Pt, from the density at the nucleus by a straight line that is fitted to the measured shifts of 12 sites. It misses those by nearly a fifth of their range, so the shift isn't given as a value.", "The remaining notes are on the crystal's structure and ground state.", "Learned potentials relaxed some other structures of this formula and put them higher, and DFT didn't calculate them, so one may still be lower."]}, "run_times": {"this_property": ["r²SCAN single point with electric field gradients (12 atoms, 245 k-points): 21 s on 4 vCPUs (Intel Xeon).", "r²SCAN single point (12 atoms, 245 k-points): 11 s on 4 vCPUs (AMD EPYC).", "Together these used 2.1 vCPU-minutes."]}}